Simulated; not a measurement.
{"film": "amorphous In–Sn–Zn oxide (In:Sn:Zn = 1:1:1)", "defect": "one added H", "series": "Added H atoms in amorphous In–Sn–Zn oxide (In:Sn:Zn = 1:1:1), from site to site", "method": "Plane-wave PAW DFT in our DFT code, at the one k-point (¼, ¼, ¼) and at the film's own fixed lattice. r²SCAN found the structures, with the middle of a smooth cutoff at 330 eV in the searches and then at 540 eV. HSE06, DD-PBE0 and HISS are single points at those structures, at 510 eV. DD-PBE0 has 1/ε∞ = 0.256 of exact exchange, by the film's calculated ε∞, and HISS is a double range-separated hybrid. An even number of electrons was relaxed without spin, and then tested for a lower magnetic state in r²SCAN, but in the hybrids only at saddles with a narrow gap. \"HSE06, relaxed\" is no single point, but has each structure converged again in HSE06. At each charge DFT relaxed starting structures about the site, and for a full shell that stayed there a learned potential proposed more. The lowest form at the site was taken, which needn't be the lowest in the cell. Where hops were searched, it then settled, step by step, into any lower minimum that it reaches with its electrons kept, either over less than 0.2 eV or, if that minimum is no hop away, by a way no higher than its lowest hop. Values are for the settled form unless they say otherwise. H was searched throughout one sphere, of radius 3.5 Å about an O, so its forms lie at different places. At +1 it's a hydroxyl. At −1 it was searched as H⁻ on metal, and separately as a hydroxyl beside two electrons that metals trap within 4.2 Å of the H, and a level takes the lower of those in each method unless it says otherwise. That second search mostly began by drawing two metals together as the O between them made way, or by making room for a lone pair on any Sn, Sb or Ge. It had no learned potential, hops or settling, so how fast its form arises is unknown, and charge 0 wasn't started from it. A hop moves an O or H by over 1.5 Å to another site, or changes what an H is bonded to. It keeps any trapped electrons at every minimum and saddle on its way, and in r²SCAN has a barrier back of at least 0.15 eV. Its barrier is r²SCAN's highest saddle over the start, with no zero-point energy or correction for images. Where it has several, those within 0.1 eV of that one were tested too, and some lower ones, as where its prefactor is large. Its rate adds the waiting time over any of them that lengthens the wait by a quarter or more in some method. An untested one may still be the slowest. A rate is along that one way, and counts no time in any minimum but the start. A hop's end may fall further. A single hop may be undone, so these aren't the activation energies of diffusion. Climbing-image nudged elastic bands (NEBs) ran towards the likeliest neighbouring minima. A saddle was sought at each hump, and any that converged was relaxed down both sides, until saddles, or NEBs with no hump, joined the two ends, or a few rounds had run. The lowest hops found are given, with each sort of end in turn. Rates are from harmonic transition-state theory with quantum modes and no thermal expansion, times Skodje and Truhlar's tunnelling factor for a parabolic barrier. A prefactor is one saddle's rate divided by exp(−barrier/kT), so it includes the zero-point energy, which the barrier leaves out. Every method's rate has r²SCAN's prefactor, in which any other mode within 15 cm⁻¹ of zero counts as 15. The modes are the whole cell's, at the lower cutoff. Structures and charges are r²SCAN's. A metal counts as bonded to O and to H within 2.65 and 2.45 Å for In, 2.6 and 2.35 Å for Sn and 2.5 and 2.25 Å for Zn. A bond to O is broken or made if it passes that by 0.15 Å on both sides. Coordinates are in Å from the O, the vacant site, the H or the middle of two H.", "film's_making": "The film is modelled by 6 cubic and periodic cells of 150 atoms, with no surface and no hydrogen of their own. They're fully oxidised (In at +3, Sn at +4, Zn at +2), so no cation dopes them, and they have no carriers. A learned potential cooled each from a melt, at 30 K/ps from 1,900 to 700 K, at no pressure. Its cations began mixed at random, and cells so small can't show whether they would separate. 1 more of this film's cells was dropped for beginning to crystallise. r²SCAN relaxed the cells to zero pressure, though a cube keeps a shear stress, mostly of 1 to 2 GPa, and aged them: it put a vacancy (neutral, and +2) or a proton at each O, or a hydride beside each metal atom, relaxed, undid that and relaxed again, and kept forms that were over 0.04 eV lower with no O–O or metal–metal bond. A wider search can still find lower ones. A sputtered or ALD film isn't made so, and its structure may differ.", "known_errors": "A random sample of defects was repeated, across some tens of amorphous oxides of In or Sn with various other cations. At the same structures, 55 r²SCAN barriers differed in VASP by 0.04 eV (root mean square; 5% of their mean). Against the RPA at the same structures, 227 barriers differed by 14% of their mean in r²SCAN, 8% in HSE06, 7% in DD-PBE0 and 18% in HISS (root mean squares). On average r²SCAN's were 7% lower, and HISS's 7% higher. The following tests are of the same methods in amorphous In–Ga–Zn oxides, and not in this film. At 34 sites r²SCAN's search was repeated with twice the effort and another seed. Of their 50 lowest barriers, 37 stayed within 0.05 eV. The rest moved by a median of 24%, and three several-fold, mostly as the defect began in another form. At the full cutoff and with opposite finite differences, 12 hops' r²SCAN prefactors moved by 0.08 of a decade (root mean square; 20%), but the harmonic approximation itself wasn't tested. Converged again in cells eight times as large, in r²SCAN at the lower cutoff, 61 barriers moved by 0.10 eV (root mean square; 12% of their mean), and most where the defect rearranges the film widely. Nine more had saddles whose filled level lay over r²SCAN's conduction edge or within 0.3 eV of it, and at least four of those ionised. Even with their electrons kept at the defect, the nine fell by 25% on average (17% in HSE06 at those structures), and two by over 75%. ", "lab_check": "Nothing that this method gives for defects in this film has been checked against measurements. Against six measured amorphous oxides with Sn or Mg, HSE06's gaps were on average 31% too narrow, and HISS's and DD-PBE0's 12 and 15% off (root mean squares). What follows is of the same method in oxides of In, Ga and Zn alone. We found no measurement of single hops in a film, or of H⁻'s, so only H⁺'s long-range diffusion was tested. For H⁺ in crystalline In₂O₃, HSE06's diffusivity at 450 °C was 6 times the measured one, within our bar of 30 times, but its activation energy was 44% (0.21 eV) too high, which misses our bar of 25%. In amorphous InGaZnO₄, HSE06's diffusivity (a geometric mean of eight cells) was off from four measured ones by a factor of 12 (from the logarithms' root mean square), within the bar of 30, being about 12 times too low at 100 °C and 19 times too high at 400. Its activation energy was 54% (0.44 eV) over the slope through those four, which misses the bar of 25%, and the other methods' were 46 to 68% over. The search was widened after the first comparison, in which HSE06 had a factor of 14 and 61%. The four are from one study, by way of a later paper's figure, of films rich in H whose ratio we took to be 1:1:1, and don't lie on one line: deuterium's slope up to 200 °C is 0.89 eV, and H's from 300 °C is 1.29. In crystalline ZnO, where we set no bar as measured slopes disagree, HSE06's diffusivity at 300 °C was about 85 times two measured ones, which traps may lower. Models of films' anneals and transistors' drift that were built on like calculations have missed their tests against measurements.", "cell": {"atoms": "In20 Sn20 Zn20 O90", "side_Å": 12.47, "film's_density_g/cm³": 6.49}, "site": "cell 5, site 149, an O that was chosen at random, apart from its cell's others", "charges": [{"charge": "+1", "start": {"hydrogen_is": "a hydroxyl", "hydrogen": [{"nearest_O_Å": 0.967, "next_O_Å": 2.11, "between_those_O_Å": 2.59, "nearest_O's_metals": "In at 2.09 Å (5 O), Zn at 2.10 Å (5 O), In at 2.14 Å (6 O)", "Bader_charge_e": 0.61}]}, "search": "38 relaxations at neighbouring places, 76 NEBs and 83 saddles", "hops": [{"hop": "the proton moves to another O", "saddles_on_the_way": 2, "at_the_highest": "a rearrangement on the way", "H_moves_Å": [1.02], "film's_change": {"furthest_move": "In by 1.10 Å", "move_over_0.5_Å": "3 In and 4 O", "bonds_broken": "4 In–O", "bonds_made": "2 In–O"}, "saddle": {"its_unstable_mode_moves_most": "O", "hydrogen": [{"nearest_O_Å": 0.979, "next_O_Å": 1.95, "between_those_O_Å": 2.74, "nearest_O's_metals": "Zn at 2.04 Å (5 O), In at 2.14 Å (6 O), In at 2.17 Å (6 O)", "Bader_charge_e": 0.62}], "moving_O's_metals": "Sn at 2.00 Å (6 O), Sn at 2.07 Å (6 O)", "atoms_within_3.5_Å_of_the_moving_O_xyz": "O 0.00 0.00 0.00; Sn 0.66 1.77 -0.65; Sn -0.89 -1.45 1.18; O -1.43 2.21 -0.56; In 1.49 0.71 2.13; O -2.17 -1.59 -0.42; In -2.30 0.33 -1.47; O 0.85 -1.26 2.32; O -2.16 -0.03 1.96; O 2.63 1.16 -0.85; O 1.07 2.59 1.09; Zn -2.24 1.76 1.21; O 0.14 1.94 -2.58; O 2.60 -1.86 -0.60; O -0.09 -3.29 0.55; Zn 1.15 -2.99 -0.94; O 1.61 -0.64 -2.99", "imaginary_wavenumber_cm⁻¹": 133}, "end": {"hydrogen_is": "a hydroxyl", "hydrogen": [{"nearest_O_Å": 1.002, "next_O_Å": 1.65, "between_those_O_Å": 2.63, "nearest_O's_metals": "Sn at 2.02 Å (5 O), In at 2.42 Å (6 O)", "Bader_charge_e": 0.63}]}, "end_over_the_start_eV": {"r²SCAN": -0.03, "HSE06": -0.09, "DD-PBE0": -0.1, "HISS": -0.12, "HSE06, relaxed": -0.11}, "barrier_eV": {"r²SCAN": 0.35, "HSE06": 0.33, "DD-PBE0": 0.33, "HISS": 0.31, "HSE06, relaxed": 0.33}, "barrier's_range_across_methods": {"eV": 0.04, "percent_of_their_mean": 12}, "repeats": [{"method": "Exact exchange with RPA correlation in our DFT code, on r²SCAN's orbitals, with a screening cutoff of 200 eV and at the same k-point and structures. The program warns of so coarse a mesh, but in one InGaZnO₄ cell a 2×2×2 one moved a level and two barriers by under 0.01 eV (about 1% of a barrier).", "barrier_eV": 0.37}], "zero-point_change_eV": 0.0, "rates": {"100 °C": {"prefactor_THz": 0.82, "log10_of_the_rate_per_second": {"r²SCAN": 7.2, "HSE06": 7.5, "DD-PBE0": 7.5, "HISS": 7.7, "HSE06, relaxed": 7.5}, "range_in_decades": 0.5, "H's_rate_over_D's": 1.1}, "250 °C": {"prefactor_THz": 0.81, "log10_of_the_rate_per_second": {"r²SCAN": 8.5, "HSE06": 8.8, "DD-PBE0": 8.8, "HISS": 8.9, "HSE06, relaxed": 8.8}, "range_in_decades": 0.4, "H's_rate_over_D's": 1.1}, "400 °C": {"prefactor_THz": 0.8, "log10_of_the_rate_per_second": {"r²SCAN": 9.3, "HSE06": 9.5, "DD-PBE0": 9.5, "HISS": 9.6, "HSE06, relaxed": 9.5}, "range_in_decades": 0.3, "H's_rate_over_D's": 1.0}}}], "notes": ["The search ended while the defect was still finding lower forms, so few of this one's hops were tried."]}, {"charge": "−1", "start": {"hydrogen_is": "H on metal", "hydrogen": [{"nearest_O_Å": 2.449, "its_metals": "Sn at 1.84 Å (4 O), In at 2.28 Å (5 O)", "Bader_charge_e": -0.42}]}, "search": "22 relaxations at neighbouring places, 18 NEBs and 15 saddles", "ionising": "It can give electrons to the conduction band, as it becomes a hydroxyl. In r²SCAN the lowest such way found has its top 0.59 eV over the start. That is only an upper bound, and has no rate, since the band lies well over its true edge at this k-point.", "hops": [{"hop": "H moves among the metals", "saddles_on_the_way": 1, "H_moves_Å": [2.16], "film's_change": {"furthest_move": "O by 2.02 Å", "move_over_0.5_Å": "3 O", "bonds_broken": "1 In–O and 4 Zn–O", "bonds_made": "3 In–O and 1 Zn–O"}, "saddle": {"its_unstable_mode_moves_most": "O", "hydrogen": [{"nearest_O_Å": 2.448, "its_metals": "Sn at 1.79 Å (4 O)", "Bader_charge_e": -0.41}], "moving_O's_metals": "Zn at 1.98 Å (5 O), Sn at 1.99 Å (4 O), In at 2.09 Å (6 O)", "atoms_within_3.5_Å_of_the_moving_O_xyz": "O 0.00 0.00 0.00; Zn 1.98 0.03 0.09; Sn -1.40 0.58 -1.29; In -0.47 -1.49 1.38; H -2.60 0.30 0.01; O 1.71 1.99 0.40; O 1.35 -2.30 0.07; O -0.12 1.55 -2.51; O -1.59 -1.28 -2.18; Zn 0.44 2.51 1.77; O 0.70 -0.68 3.00; In 0.52 -2.36 -2.04; Zn 1.64 2.12 -1.84; O -2.11 -0.77 2.48; O 2.86 0.51 -1.70; O -2.20 -2.60 0.38", "imaginary_wavenumber_cm⁻¹": 59}, "end": {"hydrogen_is": "H on metal", "hydrogen": [{"nearest_O_Å": 2.552, "its_metals": "Sn at 1.79 Å (4 O)", "Bader_charge_e": -0.42}]}, "end_over_the_start_eV": {"r²SCAN": -0.05, "HSE06": -0.04, "DD-PBE0": -0.04, "HISS": -0.06, "HSE06, relaxed": -0.05}, "barrier_eV": {"r²SCAN": 0.5, "HSE06": 0.56, "DD-PBE0": 0.56, "HISS": 0.67, "HSE06, relaxed": 0.57}, "barrier's_range_across_methods": {"eV": 0.17, "percent_of_their_mean": 30}, "repeats": [{"method": "Exact exchange with RPA correlation in our DFT code, on r²SCAN's orbitals, with a screening cutoff of 200 eV and at the same k-point and structures. The program warns of so coarse a mesh, but in one InGaZnO₄ cell a 2×2×2 one moved a level and two barriers by under 0.01 eV (about 1% of a barrier).", "barrier_eV": 0.51}], "zero-point_change_eV": -0.04, "rates": {"100 °C": {"prefactor_THz": 26.0, "log10_of_the_rate_per_second": {"r²SCAN": 6.7, "HSE06": 5.9, "DD-PBE0": 5.8, "HISS": 4.4, "HSE06, relaxed": 5.8}, "range_in_decades": 2.3, "H's_rate_over_D's": 1.0}, "250 °C": {"prefactor_THz": 24.0, "log10_of_the_rate_per_second": {"r²SCAN": 8.6, "HSE06": 8.0, "DD-PBE0": 8.0, "HISS": 6.9, "HSE06, relaxed": 7.9}, "range_in_decades": 1.7, "H's_rate_over_D's": 1.0}, "400 °C": {"prefactor_THz": 24.0, "log10_of_the_rate_per_second": {"r²SCAN": 9.7, "HSE06": 9.2, "DD-PBE0": 9.2, "HISS": 8.4, "HSE06, relaxed": 9.1}, "range_in_decades": 1.3, "H's_rate_over_D's": 1.0}}}, {"hop": "from H on metal to a hydroxyl", "saddles_on_the_way": 1, "H_moves_Å": [2.24], "film's_change": {"furthest_move": "O by 0.58 Å", "move_over_0.5_Å": "2 O", "bonds_broken": "1 Sn–O"}, "saddle": {"its_unstable_mode_moves_most": "H", "hydrogen": [{"nearest_O_Å": 1.645, "its_metals": "Sn at 1.68 Å (3 O)", "Bader_charge_e": -0.11}], "atoms_within_3.5_Å_of_the_moving_H_xyz": "H 0.00 0.00 0.00; O 0.20 -1.25 -1.05; Sn 0.70 1.52 0.19; O -0.43 -1.98 1.66; O -2.35 0.21 -1.43; O 2.58 -0.65 0.98; O -0.93 2.69 -0.15; O 1.01 1.60 2.15; Sn -0.90 -2.76 -0.15; Sn -0.97 -0.82 -2.63; In 2.25 -1.78 -0.81; In 1.29 -0.74 2.65; O 1.86 2.33 -1.19; O -0.39 1.17 -3.07", "imaginary_wavenumber_cm⁻¹": 403}, "end": {"hydrogen_is": "a hydroxyl", "hydrogen": [{"nearest_O_Å": 1.001, "next_O_Å": 2.59, "between_those_O_Å": 2.8, "nearest_O's_metals": "Sn at 2.09 Å (6 O), Sn at 2.18 Å (6 O), In at 2.25 Å (6 O)", "Bader_charge_e": 0.49}], "trapped_electrons": {"of_the_highest_filled_level": "Sn with 3 O has 21% (and gains 0.98 e)"}}, "end_over_the_start_eV": {"r²SCAN": 0.16, "HSE06": 0.01, "DD-PBE0": 0.02, "HISS": 0.04, "HSE06, relaxed": 0.02}, "barrier_eV": {"r²SCAN": 0.7, "HSE06": 0.58, "DD-PBE0": 0.58, "HISS": 0.49, "HSE06, relaxed": 0.6}, "barrier's_range_across_methods": {"eV": 0.21, "percent_of_their_mean": 35}, "zero-point_change_eV": 0.01, "rates": {"100 °C": {"prefactor_THz": 3.6, "log10_of_the_rate_per_second": {"r²SCAN": 3.1, "HSE06": 4.7, "DD-PBE0": 4.7, "HISS": 5.9, "HSE06, relaxed": 4.5}, "range_in_decades": 2.8, "H's_rate_over_D's": 1.3}, "250 °C": {"prefactor_THz": 4.3, "log10_of_the_rate_per_second": {"r²SCAN": 5.9, "HSE06": 7.0, "DD-PBE0": 7.0, "HISS": 7.9, "HSE06, relaxed": 6.9}, "range_in_decades": 2.0, "H's_rate_over_D's": 1.3}, "400 °C": {"prefactor_THz": 4.7, "log10_of_the_rate_per_second": {"r²SCAN": 7.4, "HSE06": 8.3, "DD-PBE0": 8.3, "HISS": 9.0, "HSE06, relaxed": 8.2}, "range_in_decades": 1.5, "H's_rate_over_D's": 1.3}}, "notes": ["At the end, in r²SCAN, the highest filled level lies over the conduction edge or within 0.3 eV of it, so in a larger cell the band may take its electrons."]}]}], "note_on_the_runs": "A run of rough relaxations has up to four, with the time of all and the steps of the longest.", "run_times": ["rough r²SCAN relaxations of a search, in our DFT code, 16 runs (151 atoms): 237 to 1,201 s each on 4 vCPUs (AMD EPYC, Intel Xeon).", "rough r²SCAN bands, with their saddles and descents, in our DFT code, 94 runs (151 atoms): 113 to 5,246 s each on 4 vCPUs (AMD EPYC, Intel Xeon).", "r²SCAN saddle search and single point, in our DFT code, 4 runs (151 atoms): 469 to 670 s each on 8 vCPUs (Intel Xeon).", "single points in HSE06, DD-PBE0, HISS, with the search for lower states, in our DFT code, 6 runs (151 atoms): 38 to 59 s each on one H100.", "HSE06 saddle search and single point, in our DFT code, 3 runs (151 atoms): 25 to 32 s each on one H100.", "r²SCAN relaxation and single point, in our DFT code, 3 runs (151 atoms): 181 to 494 s each on 8 vCPUs (AMD EPYC, Intel Xeon).", "HSE06 relaxation and single point, in our DFT code, 3 runs (151 atoms): 22 to 26 s each on one H100.", "the whole cell's rough r²SCAN force constants, by finite differences, in our DFT code, 5 runs (151 atoms): 148 to 233 s each on one H100.", "single point with r²SCAN, then the RPA, in our DFT code, 4 runs (151 atoms): 73 to 80 s each on one H100."]}